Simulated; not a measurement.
{"formula": "MnCu3", "space_group": "Pm-3m", "property": "thermal expansion", "method": {"name": "the quasi-harmonic approximation to first order (Grüneisen's relation), by finite displacements in r²SCAN", "program": "The DFT code for the forces and stresses, with our own scripts for the phonons and their sums", "known_error": "In our test of r²SCAN on 24 metals, mostly elements, the mean coefficient near 300 K was typically 10% from the measured one, and nine in ten were within 27%."}, "notes": ["The phonons are frozen waves at 3 special wavevectors, in supercells of up to 16 atoms, with the crystal pulled and pushed by up to 0.8%.", "The modes and the stiffness are kept as at 0 K, so above 300 K a real crystal's coefficient usually rises further than these do.", "The full quasi-harmonic approximation, which lets the crystal soften as it swells, is no surer than the first order. Here the full approximation takes each frequency as a straight line in the strain. In our test on seven cubic crystals, a fifth to a third of its rise over the first-order value came from that simplification.", "In our test, a finer set of wavevectors typically moved the Grüneisen parameter of a group of modes by under 0.1, but by up to 0.4, and its mean frequency by up to 6%.", "The listed modes are at the volume of 0 K, and their Grüneisen parameters are for pressure from all sides. A single mode's is less sure than a group's, above all at a low frequency.", "Left out are defects, melting and other changes of phase, and any anharmonicity beyond the modes' shift with strain.", "The spins are held in their order of 0 K at every temperature, so the change of volume as that order is lost, as in Invar, is left out too, as is their heat capacity.", "In our test the first-order coefficient in plain r²SCAN was 15% too low for Ti, and 11% for Cu.", "In our test of r²SCAN on magnetic metals, the mean coefficient was 1% too high for Fe, 18% too high for Co, 19% too low for Ni (against values from memory), and 2.4 times the measured one for Cr, which is near its Néel point.", "A mean coefficient is over the directions, and at one temperature unless a range is named. The bulk moduli are Reuss's bound. Those at 0 and 300 K are the static lattice's at those temperatures' volumes, so they have only the softening that comes from swelling. The modes are grouped by frequency, and their Grüneisen parameters are weighted by heat capacity. Those, the thermal pressures and any compliances are at the volume of 0 K with zero-point motion, and the mean coefficient is the thermal pressure over three times the modulus there.", "Wavevectors q are in the reciprocal axes of the conventional cell.", "The remaining notes are on the crystal's structure and ground state.", "r²SCAN can give a metal moments that are too large, or that the real one lacks, and can choose the wrong order."], "caution": "Some of these results are doubtful; see the notes after them.", "structure": {"cell": {"a": 3.673}, "sites": [["Mn", "1a", 0, 0, 0], ["Cu", "3c", 0, 0.5, 0.5]], "relaxed_in": "r²SCAN", "starting_structure": "an ordered model of a disordered alloy, made by putting other elements into a structure from the Materials Project or the Crystallography Open Database and relaxing it with the learned potential PET-OMat"}, "values": {"mean_linear_expansion_at_300_K_1e-6_per_K": 15.8, "mean_linear_expansion_by_temperature_1e-6_per_K": {"100 K": 10.7, "200 K": 14.8, "300 K": 15.8, "400 K": 16.2, "500 K": 16.4, "700 K": 16.5, "1000 K": 16.6, "1300 K": null}, "mean_linear_expansion_from_300_to_1000_K_1e-6_per_K": 16.4, "fully_quasi_harmonic_expansion_at_300_K_1e-6_per_K": 17.4, "mean_gruneisen_parameter_at_300_K": 1.97, "mean_frequency_by_third_of_the_modes_cm-1": {"lowest": 108, "middle": 160, "highest": 222}, "gruneisen_parameter_by_third_of_the_modes": {"lowest": 1.9, "middle": 2.1, "highest": 2.1}, "part_of_mean_expansion_by_third_of_the_modes_1e-6_per_K": {"lowest": 5.1, "middle": 5.5, "highest": 5.2}, "thermal_pressure_at_300_K_MPa_per_K": 6.3, "zero_point_swelling_percent_of_volume": 0.59, "volume_at_300_K_Å3_per_atom": 12.59, "density_at_300_K_g_per_cm3": 8.1, "static_bulk_modulus_GPa": 136, "bulk_modulus_at_0_K_GPa": 132, "bulk_modulus_at_300_K_GPa": 127, "heat_capacity_at_constant_pressure_at_300_K_J_per_K_mol_atoms": 24.6, "specific_heat_at_300_K_J_per_g_K": 0.401, "electrons_part_of_heat_capacity_J_per_K_mol_atoms": 0.3, "calculated_wavevectors": [{"at": "q = (1/4, 0, 0)", "percent_of_zone": 25.0, "modes_as_cm-1_and_gruneisen_parameter": [[66, 1.7], [66, 1.7], [95, 2.1], [152, 2.0], [152, 2.0], [155, 2.3], [164, 1.9], [180, 2.19], [180, 2.19], [235, 1.98], [242, 2.01], [242, 2.01]]}, {"at": "q = (1/2, 1/4, 0)", "percent_of_zone": 50.0, "modes_as_cm-1_and_gruneisen_parameter": [[98, 1.9], [117, 1.6], [129, 2.3], [143, 2.0], [147, 2.0], [152, 1.8], [178, 2.37], [179, 2.52], [184, 2.27], [220, 1.83], [223, 1.97], [230, 1.94]]}, {"at": "q = (1/2, 1/2, 1/4)", "percent_of_zone": 25.0, "modes_as_cm-1_and_gruneisen_parameter": [[90, 1.9], [98, 1.8], [98, 1.8], [118, 2.3], [130, 1.2], [144, 2.0], [147, 1.8], [147, 1.8], [203, 2.62], [243, 2.08], [249, 2.08], [249, 2.08]]}]}, "ground_state": {"method": "r²SCAN", "program": "dft", "energy_above_hull_meV_per_atom": 51, "magnetic_order": "antiferromagnetic"}, "notes_on_the_results": {"notes": ["The wavevectors were chosen by the learned potential PET-OMat, which gives 16.6 × 10⁻⁶/K for the mean coefficient, on a structure that the potential relaxed and DFT didn't. In our tests such a set typically missed a denser one's mean coefficient by 1%, and one time in ten by 4%.", "By 1300 K its mean length has changed by over 1.7%, beyond which this first-order theory isn't trusted. At face value, and if the crystal stays solid, its mean coefficient is 16.5 × 10⁻⁶/K at 1300 K, which isn't counted as a result.", "No mode at these wavevectors has a negative Grüneisen parameter.", "In DFT the crystal has no imaginary mode at the wavevectors that were calculated for these numbers, near the volume that zero-point motion gives it. The electrons are smeared by 0.25 eV, which can hide an instability that comes from states near the Fermi level. The crystal is stable throughout the zone in the learned potential PET-OMat, on a structure that the potential relaxed and DFT didn't.", "A separate calculation of its harmonic spectrum, by frozen waves, found no imaginary mode at its own wavevectors.", "The remaining notes are on the crystal's structure and ground state.", "Another structure of this formula, one from the Materials Project in space group P6_3/mmc, lies 16 meV per atom below the crystal.", "In its magnetic order, a distortion strains the crystal by up to 1.4%, which is averaged out in the structure that is given."]}, "run_times": {"this_property": ["The learned potential PET-OMat, relaxation, and quasi-harmonic phonons in supercells (4-atom unit cell): 38 s on 4 vCPUs (AMD EPYC).", "r²SCAN single point, 12 runs (spin-polarised): from 38 s (8 atoms, 1,352 k-points) to 4.3 min (16 atoms, 144 k-points) on 4 vCPUs, summing to 21 min.", "r²SCAN single point, 2 runs (16 atoms, spin-polarised): 4 s (144 k-points) and 4 s (160 k-points) on one H100 GPU.", "r²SCAN single point, 4 runs (16 atoms, spin-polarised): from 36 s (144 k-points) to 75 s (160 k-points) on 16 vCPUs, summing to 3.3 min.", "Together these used 2.3 vCPU-hours and 9 s of an H100."]}}